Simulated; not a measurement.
{"formula": "W3MoSe6S2", "space_group": "P3m1", "property": "Seebeck coefficient against doping and temperature", "of": {"carriers": "holes"}, "method": {"name": "Boltzmann equation at a constant relaxation time, on HSE06's bands with spin–orbit coupling, as our own script fitted them to its levels and r²SCAN's", "program": "The DFT code and BoltzTraP2 26.3.1", "known_error": "In our tests on 16 doped crystals with gaps under 1 eV in r²SCAN, it missed 66 measured coefficients by 20 μV/K in the median, and nine in ten by under 70. Our checks add no k-points between the lines that a note describes, so a value can occasionally be off by several times what they show, above all where many bands cross near an edge, as in a supercell."}, "notes": ["Each mass is that of one parabolic band with as many holes and the same conductivity or Seebeck coefficient. Those are of the holes alone, and count the undoped crystal's own among them.", "While one sign of carrier conducts, the coefficient depends on how the relaxation time changes with energy, and not on its length. The second set of values has scattering in proportion to the density of states, which in doped crystals missed measurements by more, nearly always falling short, and sometimes had the wrong sign.", "The highest power factor is sought among the dopings of 10¹⁷ to 10²¹ per cm³ that give the coefficient the carriers' own sign, and leave the Fermi level within 0.5 eV of the gap.", "Doping only moves the Fermi level in the static crystal's bands, which is crude at 10²¹ per cm³. Phonon drag and polarons are left out, and whether the crystal can be so doped or so heated isn't calculated."], "caution": "Some of these results are doubtful; see the notes after them.", "structure": {"cell": {"a": 3.266, "c": 25.963}, "sites": [["W", "1a", 0, 0, 0], ["W", "1a", 0, 0, 0.5003], ["W", "1b", "1/3", "2/3", 0.2459], ["Mo", "1b", "1/3", "2/3", 0.7543], ["Se", "1a", 0, 0, 0.1813], ["Se", "1a", 0, 0, 0.3105], ["Se", "1a", 0, 0, 0.69], ["Se", "1a", 0, 0, 0.8187], ["Se", "1b", "1/3", "2/3", 0.4357], ["Se", "1b", "1/3", "2/3", 0.565], ["S", "1b", "1/3", "2/3", 0.059], ["S", "1b", "1/3", "2/3", 0.941]], "relaxed_in": "r²SCAN+rVV10", "starting_structure": "a calculated one from the Alexandria database"}, "values": {"net_doping_per_cm3": [1e+18, 1e+19, 1e+20, 1e+21], "seebeck_coefficient_microvolt_per_K": {"300 K": [469, 272, 101, 26], "600 K": [552, 357, 171, 55], "900 K": [266, 405, 221, 84]}, "seebeck_coefficient_with_scattering_by_density_of_states_microvolt_per_K": {"300 K": [440, 241, 58, 2], "600 K": [505, 311, 125, 12], "900 K": [-1, 343, 168, 25]}, "seebeck_coefficient_by_axis_microvolt_per_K": {"a": {"300 K": [469, 272, 101, 27], "600 K": [551, 356, 170, 53], "900 K": [262, 403, 219, 81]}, "c": {"300 K": [null, null, null, 13], "600 K": [null, null, null, 100], "900 K": [null, 581, 379, 152]}}, "conductivity_over_relaxation_time_1e18_per_ohm_m_s": {"300 K": [0.051, 0.5, 4.4, 27], "600 K": [0.043, 0.42, 3.9, 27], "900 K": [0.063, 0.37, 3.5, 26]}, "conductivity_over_relaxation_time_by_axis_1e18_per_ohm_m_s": {"a": {"300 K": [0.076, 0.75, 6.5, 39], "600 K": [0.064, 0.63, 5.8, 39], "900 K": [0.094, 0.56, 5.2, 37]}, "c": {"300 K": [null, null, null, 3.4], "600 K": [null, null, null, 3.3], "900 K": [null, 0.013, 0.15, 3.6]}}, "undoped_seebeck_coefficient_microvolt_per_K": {"600 K": -169, "900 K": -128}, "undoped_seebeck_coefficient_with_scattering_by_density_of_states_microvolt_per_K": {"600 K": -425, "900 K": -335}, "undoped_seebeck_coefficient_by_axis_microvolt_per_K": {"a": {"600 K": -171, "900 K": -132}, "c": {"600 K": null, "900 K": null}}, "undoped_conductivity_over_relaxation_time_1e18_per_ohm_m_s": {"600 K": 0.0029, "900 K": 0.058}, "undoped_conductivity_over_relaxation_time_by_axis_1e18_per_ohm_m_s": {"a": {"600 K": 0.0044, "900 K": 0.086}, "c": {"600 K": null, "900 K": null}}, "undoped_carriers_of_each_sign_per_cm3": {"600 K": 2.6e+16, "900 K": 5.6e+17}, "fermi_level_below_the_valence_band_top_eV": {"300 K": [-0.09, -0.02, 0.07, 0.35], "600 K": [-0.22, -0.1, 0.04, 0.34], "900 K": [-0.36, -0.2, 0.0, 0.32]}, "conductivity_mass_in_electron_masses": {"300 K": [0.56, 0.56, 0.64, 1.0], "600 K": [0.66, 0.67, 0.72, 1.0], "900 K": [0.75, 0.76, 0.8, 1.1]}, "seebeck_mass_in_electron_masses": {"300 K": [0.83, 0.81, 0.78, 0.87], "600 K": [0.8, 0.8, 0.8, 0.93], "900 K": [0.82, 0.82, 0.83, 0.98]}, "highest_power_factor_over_relaxation_time_1e10_W_per_m_K2_s": {"300 K": 4.9, "600 K": 11, "900 K": 20}, "doping_at_that_power_factor_per_cm3": {"300 K": 4e+19, "600 K": 1e+20, "900 K": 3e+20}, "seebeck_coefficient_at_that_power_factor_microvolt_per_K": {"300 K": 158, "600 K": 152, "900 K": 142}, "gap_of_these_bands_eV": 0.78}, "ground_state": {"method": "r²SCAN+rVV10", "program": "dft", "energy_above_hull_meV_per_atom": 12, "magnetic_order": "none"}, "notes_on_the_results": {"notes": ["The bands are r²SCAN's, corrected by a fit to HSE06's own levels at 47 k-points. Near the edges the fit misses a point that is left out of it by about 4 meV, on average.", "The bands have a gap of 0.78 eV, against a gap of 0.57 eV in r²SCAN with spin–orbit coupling. HSE06 was made self-consistent on a thin k-mesh, which can widen a narrow gap by about 0.05 eV.", "The sums count the calculated bands' states within 1.2 eV of the band edges, with BoltzTraP2's limit on the Fermi function's argument (fd._FD_XMAX) set to 60. For the second set, our script finds the mean squared velocity at each energy in bins of 0.005 meV, on up to eight randomly shifted k-meshes.", "BoltzTraP2 interpolated the bands from 469 k-points that symmetry leaves distinct, and misses further points near the edges by about 1 meV. The crystal's lattice planes lie up to 26.0 Å apart, so each k-point near a band edge was put on a line of 16 across the zone, at right angles to those planes. As a check, the sums were repeated with lines of half as many, and with a Fourier series that is smoother from one line to the next, each time with other random shifts. That changes the given tables of Seebeck coefficients and conductivities by 5% or less, with a coefficient's size taken as at least 86 μV/K and at most 500. The values along an axis are null wherever it conducts under 2% as well as the best, since the fit's errors of a few meV can exceed the bands' own dispersion along it.", "The undoped crystal's own electrons and holes change the coefficient by 10 μV/K or more up to 10¹⁸ per cm³ at 900 K, and the second set's often at heavier doping and lower temperature too. Those values hang on the gap, and on giving electrons and holes the same relaxation time.", "The undoped values hang on the gap, and the coefficient above all on the assumption that electrons and holes have the same relaxation time. At 600 K they hold only for a perfect crystal, since a real one's defects can outnumber so few carriers. At 300 K so few carriers cross the gap that they aren't given.", "The values without an axis are for grains of all orientations side by side. It can conduct under 5% as well along c as it does at best, so the coefficient there is of little use, and a few carriers of the other sign can set it.", "The remaining notes are on the crystal's structure and ground state.", "At its size, the gap in r²SCAN+rVV10 is typically 20 to 40% too narrow, by our tests, and can be under half the real one."]}, "run_times": {"this_property": ["r²SCAN single point, 2 runs (12 atoms): 9 s (49 k-points) and 22 s (225 k-points) on 4 vCPUs (AMD EPYC).", "r²SCAN single point with band energies (12 atoms, 144 k-points, bands at 78 k-points): 14 s on 16 vCPUs (AMD EPYC).", "r²SCAN single point with band energies, 2 runs (12 atoms, 144 k-points): 15 s (bands at 6 k-points) and 20 s (bands at 17 k-points) on 4 vCPUs (AMD EPYC).", "r²SCAN+SOC single point with band energies, 4 runs (12 atoms, 144 k-points): from 20 s (bands at 5 k-points) to 77 s (bands at 56 k-points) on 16 vCPUs (Intel Xeon), summing to 3.3 min.", "Gaussian-process model of a hybrid's correction to the bands, 4 runs: 1 to 2 s each on 4 vCPUs (AMD EPYC), summing to 6 s.", "HSE06+SOC single point with band energies, 6 runs (12 atoms, 25 k-points, light settings): from 1.8 min (bands at 9 k-points) to 5.5 min (bands at 6 k-points) on 32 vCPUs, summing to 23 min.", "r²SCAN+SOC single point with band energies, 5 runs (12 atoms, 144 k-points): from 82 s (bands at 80 k-points) to 1.9 min (bands at 79 k-points) on 16 vCPUs (Intel Xeon), summing to 7.9 min.", "BoltzTraP2, band interpolation and Boltzmann transport, 3 runs (12 atoms, 16 bands): from 26 s (245 irreducible k-points) to 92 s (469 irreducible k-points) on 4 vCPUs (AMD EPYC), summing to 3.2 min.", "Together these used 16 vCPU-hours."]}}